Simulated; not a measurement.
{"formula": "Ag5SbS4", "space_group": "Cmc2_1", "property": "point defect", "of": {"defect": "Te on Sb's site"}, "method": {"name": "r²SCAN supercell at one k-point, searched from several starting structures in PBEsol, corrected for its size, and set against HSE06's band edges", "program": "VASP 6.6.1, with our DFT code for the band edges and the permittivity, and pydefect 0.10.1 for the correction"}, "notes": ["The band edges are HSE06's, by our DFT code, 1.6 eV apart. Aligned by the mean electrostatic potential, HSE06's valence-band top lies 0.45 eV below r²SCAN's, and its conduction-band bottom 0.11 eV above r²SCAN's, whose gap is 1.00 eV with the supercell's settings. These values leave out spin–orbit coupling, which narrows the ground state's gap by 0.03 eV. Unless it is said below, a deep level stays put while those edges move, so its depth changes by that edge's shift.", "Only the nearest neighbours are listed, so longer bonds may be left out.", "The remaining notes are on the crystal's structure and ground state.", "r²SCAN puts Cu's and Ag's filled d levels too high, so such a compound's gap is typically 0.6 to 1.1 eV too narrow, and can close."], "caution": "Some of these results are doubtful; see the notes after them.", "values": {"stable_charges": null, "transition_levels": null, "formation_energy_with_fermi_level_at_valence_band_top_eV": null, "formation_energy_with_fermi_level_in_mid_gap_eV": null}, "structure": {"cell": {"a": 7.79, "b": 12.387, "c": 8.811}, "sites": [["Ag", "4a", 0, 0.1426, 0], ["Ag", "8b", 0.1927, 0.0592, 0.3485], ["Ag", "8b", 0.1845, 0.3776, 0.161], ["Sb", "4a", 0, 0.3267, 0.5645], ["S", "4a", 0, 0.0254, 0.6522], ["S", "4a", 0, 0.4843, 0.9713], ["S", "8b", 0.2318, 0.2659, 0.3974]], "relaxed_in": "r²SCAN", "starting_structure": "a measured one from the Crystallography Open Database"}, "ground_state": {"method": "r²SCAN", "program": "our DFT code", "energy_above_hull_meV_per_atom": 8, "magnetic_order": "none"}, "notes_on_the_results": {"notes": ["Charges from +1 to −3 were calculated, in a supercell of 60 atoms whose images lie 11.5 Å apart. There, at one mean-value k-point, away from Γ, VASP relaxed 19 defect structures with PBEsol, and then, with r²SCAN, the best at each charge that the defect held. A relaxation stops, often at its first step in the second functional, once it is predicted to gain under 4 meV more in the first or 8 meV in the second, and that gain is counted. One that runs out of steps may have up to 50 meV left. The size correction (after Kumagai and Oba) uses a static permittivity taken as 15.2 to 19.0 by axis. In our DFT code's perturbation theory with r²SCAN a polar vibration is too near zero in frequency to fix the permittivity, and that vibration is taken as real and very soft.", "The defect's levels aren't settled, since at a charge of −3 the whole cell rearranged. Started from the same rearrangement, the perfect supercell gains nothing that matters in PBEsol, so the rearrangement is the defect's own, and reaches too far for this cell.", "The study goes on without counting those runs of the defect, so none of the numbers below is settled. That leaves no calculated state at a charge of −3, though one there may be stable. It may lie far lower, so any formation energy below may be far too high, and any charge beyond those that were calculated is a guess. As the Fermi level rises through the gap, the defect's charge goes from +1 to −1. (+1/−1) lies 0.94 eV above the valence-band top and 0.62 eV below the conduction-band bottom. It takes more than one electron at once, but there the charge 0 lies 0.05 eV higher with its electron self-trapped (and its self-interaction taken out), so near that a negative U isn't shown. A missing state could only deepen the donor level.", "At a charge of +1, it has 3 S at 2.38 to 2.41 Å, where Sb had 3 S at 2.45 to 2.48 Å. At a charge of −1, it has 2 S at 2.42 Å, where Sb had 3 S at 2.45 to 2.48 Å (of which 1 S is now 3.69 Å away), and lies 0.4 Å off the site, and one S atom has moved 0.9 Å away from the defect's site.", "Formation energy, not settled: 0.55 eV with the Fermi level in mid-gap (−0.23 eV at the valence-band top and 0.08 eV at the conduction-band bottom), under the conditions of growth that favour the defect most, with chemical potentials, counted from the elements at 0 K, of −0.01 eV for Te and −0.85 eV for Sb, in equilibrium with solid Ag₂S from the Materials Project, solid Ag₃SbS₃ from the Materials Project, solid Ag₂Te from our own calculations and solid Ag₂TeS₃ from the Materials Project. Where the energy is below zero, the defect would form until it had moved the Fermi level. These energies put the crystal 8 meV per atom above its competing phases of other formulas, which is within the functional's error, so it is taken as level with them, which narrows the chemical potentials' range or fixes them.", "At a charge of 0 the defect can capture a hole from the valence-band top, which frees 0.99 eV. Its luminescence isn't settled, since its levels aren't, so these numbers are only for information. The atoms then move, by 10.4 amu^½ Å in mass-weighted distance, and give 0.56 eV to phonons, so the emission peaks at 0.42 eV. Of that relaxation, 0.08 eV is the correction for the cell's size, mostly for the ions' polarisation beyond it. The motion and its forces are only those within the cell. By the forces that set off that motion, the phonons' mean energy is 14 meV, and so the Huang–Rhys factor is 39. That makes the band 0.21 eV wide at half its height in the cold, and 0.41 eV at 300 K. The two states' parabolas cross 0.08 eV up, which is the classical barrier to capture without light. Any error in HSE06's gap passes into these energies. This capture is at the level (+1/0), 0.99 eV above the valence-band top and 0.57 eV below the conduction-band bottom. That isn't among the levels above, since the state at a charge of 0 misses being stable by 0.05 eV where it comes nearest. In that state the electron traps itself. 25% of its orbital is on one Te, with 20% on one S and 8% on one Ag nearby. The Te's 3 bonds to S, of 2.38 to 2.41 Å, lengthen by between 0.00 and 0.45 Å. The Te moves 0.37 Å relative to those neighbours.", "At a charge of −1, −2 and −3 at least one starting structure didn't settle, or rearranged the whole cell, and is left out.", "These further numbers aren't settled. A state at a charge of −3 isn't counted, since the whole cell rearranged. If it is counted, then by r²SCAN's own states, at +1, 0, −1, −2 and −3, without the trapped one, (−1/−3) lies 0.21 eV below the conduction-band bottom."], "on_the_method": {"known_error": "Twenty donors' levels were 0.15 eV from measured ones on average, but the seven deeper than 0.1 eV were 0.4 off and the worst 1.4; formation energies were 0.5 eV off for Schottky and Frenkel pairs, nearly all in halides, and a like calculation of neutral oxygen vacancies was 0.8 eV off."}}, "run_times": {"this_property": ["Our DFT code, r²SCAN single point (20 atoms, 36 k-points): 21 s on 4 vCPUs (AMD EPYC).", "Our DFT code, HSE06 single point with band energies (20 atoms, 45 k-points, bands at 1 k-point): 5.5 min on 16 vCPUs (AMD EPYC).", "Our DFT code, r²SCAN single point with band energies (20 atoms, 48 k-points, bands at 4 k-points): 32 s on 4 vCPUs (AMD EPYC).", "Our DFT code, r²SCAN DFPT Γ-point phonons, permittivity and Born charges with their ground state (20 atoms, 60 k-points, further k-points of its own for the field's response): 5.0 min on 16 vCPUs (AMD EPYC).", "Our DFT code, r²SCAN DFPT Γ-point phonons with their ground state (20 atoms, 240 k-points): 7.7 min on 16 vCPUs (AMD EPYC).", "pydefect, finite-size charge corrections, 28 runs: 2 to 3 s each on 4 vCPUs, summing to 60 s.", "Its runs, timed or not, include those on the perfect crystal, and any on an element, but not those behind its hull of competing phases."]}}